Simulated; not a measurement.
{"series": "Guests put into the same voids of amorphous Ta₃₆Si₁₄N₅₀, in which only the guest changes", "guest": "In", "host": "amorphous Ta₃₆Si₁₄N₅₀", "what": "One extra In atom, put in turn into each cell's roomiest void and the roomiest that lies 4.5 Å or more from that, and the lowest way that was found out of the place in which it comes to rest. That can be the site of a host atom, which it has pushed away. These are single hops, often uphill or with neighbours moving too, and not a path across the film.", "method": "Plane-wave PAW DFT in our DFT code, in neutral cells at the host's own lattice, with a Gaussian smearing of 0.1 eV and no vibrational terms. r²SCAN relaxed the atoms to about 0.025 eV/Å, and ran climbing-image elastic bands to 0.06, at the one k-point (¼, ¼, ¼) and without the program's default test that a top has only one unstable direction. Its energies are single points with a search for lower electronic states, on a shifted 2×2×2 mesh, with a smooth cutoff centred on 510 eV, and are extrapolated to no smearing. PBEsol and RPBE have the same structures, scaled to the host's volume in that functional, with no relaxation or search of their own, so a very low barrier can come out negative. They start from r²SCAN's state, or for a foreign guest from V to Ni afresh, with a moment on it.", "search": "The learned potential PET-MAD-S 1.6 let the guest fall, up to six times, to any lower state that it found within 2 Å or behind a barrier under 0.3 eV. It then pulled it in up to 16 directions until it rested in a well 2 Å or more away, and relaxed up to six of those paths. r²SCAN ran up to four of the lowest. From r²SCAN's start, another learned potential then made bands to up to 32 points around the guest, and r²SCAN ran up to three of the lowest. Where r²SCAN met a lower start, both searches proposed again from there, for up to six rounds in all. r²SCAN's lowest band from the last start that moves the guest 1.8 Å or more is given, with any that ends in a well preferred.", "definitions": "The solution energy is the cell's with the guest, less the host's and that of an atom of the guest's element. Where the host relaxed to a lower state once the guest was taken out, that state is the reference (host_settled_by_eV). The barrier is the path's top over its start, and the top over the element is the sum of those two. Any settling of the glass along the path counts in its top and end. Where the guest's resting place includes the chief moves of a still lower state, which the same cell reached once a guest was taken out in another run, that one is the reference (host_settled_in_another_run_by_eV). An element's reference is its crystal, relaxed in each functional: body-centred tetragonal In. A rate is (kT/h) exp(−barrier/kT), with that prefactor assumed, for a guest that is already at the start. It ignores the hop back, and so is no rate of diffusion. Neighbours lie within 0.45 Å of the sum of the two covalent radii. Charges and volumes are Bader's, and are null where the program warned of unstable basins at or beside the guest, and for Be, whose charges proved erratic. Moments are Hirshfeld's, and in a host that is otherwise no magnet a small one on the cell alone may be an artefact. atoms_near lists those within 3.6 Å of the guest, by their x, y and z from it in Å. band is at the one k-point, and gives each image's distance of the guest from its start in Å, and its energy in eV. Of the other bands, an unfinished one was usually stopped as too high, so its top is no saddle, and one to no well ends under 0.05 eV below its top. band's_warnings are the program's own codes. estimated_change_at_a_relaxed_volume_eV comes from the pressures and the bulk modulus, and isn't included in any value.", "lab_check": "This missed its check. It rests on three loose measurements of Cu's activation energy, with a mark of 25% on average. The last probably includes the energy of solution, and our mean top over the element is 58% under it. We found no value that we could use for amorphous Ta–N, Ta–Si–N, Ti–Si–N, W–N or a carbide. In 32 scored cases in metallic glasses the same barrier was on average 53% off, and too low in all. So these single hops' barriers and rates shouldn't be taken for those of long-range diffusion. No solution energy was checked.", "known_errors": "Sites differ, so in nitrides and carbides a case's mean solution energy has a standard error of about 0.24 eV (34% of its typical size), and its mean barrier one of 0.23 eV (18%). In other hosts those are 0.16 eV (26%) and 0.18 eV (16%). A missed path leaves a barrier too high, and a missed site leaves a solution energy too high and usually its barrier too low. A settling of the glass that no run exposed counts as binding, and leaves a solution energy too low. The later rounds of the search lowered the first round's top by over 0.1 eV in 161 of 791 voids. In 5% of hops the motion across the top is chiefly the host's, so the barrier of the guest's own step may differ. In 15 cases, a search twice as hard from another seed moved 90 solution energies by a mean of 0.24 eV (31% of their mean size): 22 down and 14 up by over 0.1 eV, and at worst by 2.0. It moved 88 barriers by a mean of 0.29 eV (22% of their mean size): 22 down and 24 up by over 0.1 eV, and at worst by 2.5. It moved those 15 cases' mean barriers by a mean of 0.16 eV (12% of their mean size). Going from the one k-point to the mesh moved 1309 barriers of voids and vacancies by a mean of 0.05 eV (5% of their mean size), and a 3×3×3 mesh then moved 16 voids' barriers by a mean of 0.02 eV (1% of their mean size). VASP's r²SCAN, on the same structures, differed from 23 barriers by a mean of 0.005 eV (0.5% of their mean size). The test of a top's order left 13 voids' barriers unchanged, 12 of them in metallic glasses. Three more, in trial cells of nitrides, gave no comparison, as the repeat found a lower start. No larger cell was tried.", "the_host": {"cells": "3 periodic cells with no surface, chosen from four or five for a low energy and no strong Bragg peak, though so small a cell can be partly ordered or demixed. Learned potentials quenched them from the melt (NEP89, under 1 GPa, at about 500 K/ps; PET-MAD-S 1.6 at about 200 K/ps), with springs to keep hot anions from pairing. The learned PET-MAD-S 1.6 annealed each briefly and kept whichever of 320 or more local disturbances, swaps of unlike atoms among them, lowered it, and r²SCAN relaxed it to about zero stress. Such a glass can still settle further, and a deposited film can be more porous, less pure or crystalline.", "atoms_in_a_cell": {"N": 56, "Si": 16, "Ta": 40}, "in_r²SCAN_without_spin": {"density_g_cm3": 10.23, "one_cell's_rough_bulk_modulus_GPa": 190, "states_at_the_Fermi_level_per_eV_and_atom": 0.2}}, "over_the_voids": {"solution_energy_eV": {"count": 6, "mean": {"r²SCAN": 1.72, "PBEsol": 1.3, "RPBE": 1.96}, "r²SCAN's_range": [0.65, 2.52], "r²SCAN's_standard_error": 0.25, "methods'_agreement_beyond_0.05_eV": {"on_each_member's_sign": {"agree": 6, "disagree": 0}, "on_each_pair's_order": {"agree": 12, "disagree": 2, "too_close_to_tell": 1}}}, "barrier_eV": {"count": 6, "mean": {"r²SCAN": 1.92, "PBEsol": 1.9, "RPBE": 1.63}, "r²SCAN's_range": [1.04, 3.95], "r²SCAN's_standard_error": 0.44, "methods'_agreement_beyond_0.05_eV": {"on_each_member's_sign": {"agree": 6, "disagree": 0}, "on_each_pair's_order": {"agree": 13, "disagree": 2}}}, "top_over_the_element_eV": {"count": 6, "mean": {"r²SCAN": 3.65, "PBEsol": 3.2, "RPBE": 3.59}, "r²SCAN's_range": [2.81, 4.85], "r²SCAN's_standard_error": 0.35, "methods'_agreement_beyond_0.05_eV": {"on_each_member's_sign": {"agree": 6, "disagree": 0}, "on_each_pair's_order": {"agree": 10, "disagree": 4, "too_close_to_tell": 1}}}}, "voids": [{"cell": 1, "doubts": ["Some of these results are doubtful; see the notes after them."], "solution_energy_eV": {"r²SCAN": 1.67, "PBEsol": 1.31, "RPBE": 1.92}, "barrier_eV": {"r²SCAN": 1.45, "PBEsol": 1.85, "RPBE": 1.39}, "top_over_the_element_eV": {"r²SCAN": 3.12, "PBEsol": 3.17, "RPBE": 3.31}, "end_over_start_eV": {"r²SCAN": 0.62, "PBEsol": 0.84, "RPBE": 0.91}, "log10_of_the_hop's_rate_per_s": {"100 °C": {"r²SCAN": -6.6, "PBEsol": -12.1, "RPBE": -5.9, "spread": 6.2}, "400 °C": {"r²SCAN": 2.3, "PBEsol": -0.7, "RPBE": 2.7, "spread": 3.4}}, "in_r²SCAN": {"start's_distance_from_the_void_Å": 0.1, "at_the_start": {"neighbours": {"N": {"count": 4, "shortest_Å": 2.32, "mean_Å": 2.39}, "Si": {"count": 1, "shortest_Å": 2.74, "mean_Å": 2.74}, "Ta": {"count": 6, "shortest_Å": 2.79, "mean_Å": 3.22}}, "charge_e": 0.94, "volume_Å³": 16.6, "moment_μB": 0.0}, "host_atoms_displaced_over_1_Å_at_the_start": {}, "rise_in_the_cell's_pressure_on_insertion_GPa": 1.27, "estimated_change_at_a_relaxed_volume_eV": {"solution_energy": -0.07, "barrier": -0.3}, "at_the_top": {"neighbours": {"N": {"count": 4, "shortest_Å": 2.31, "mean_Å": 2.39}, "Si": {"count": 1, "shortest_Å": 2.81, "mean_Å": 2.81}, "Ta": {"count": 5, "shortest_Å": 2.81, "mean_Å": 3.25}}, "charge_e": 0.89, "volume_Å³": 18.2, "moment_μB": 0.0, "atoms_near": "N 0.85 -2.10 -0.45; N 1.07 0.09 -2.09; N 0.13 1.25 2.06; N -1.76 -0.58 -1.65; Si 1.99 -1.26 -1.52; Ta -2.41 1.17 -0.85; Si -1.56 1.56 2.22; Ta -1.52 -2.52 -1.45; Ta 1.43 2.63 1.41; Si -1.93 -1.52 2.24; N -2.26 2.39 0.84; N 3.30 -0.30 -0.88; N -2.44 0.10 2.41; Ta -0.68 -0.32 -3.35; N -2.56 -2.17 0.69; Ta 1.66 0.21 2.99; N -0.38 -1.86 2.89; N 2.49 2.42 -0.39; N 2.91 -0.82 1.80"}, "moving_most_across_the_top": "Ta, 4.0 Å from the guest", "at_the_end": {"neighbours": {"N": {"count": 4, "shortest_Å": 2.33, "mean_Å": 2.45}, "Ta": {"count": 6, "shortest_Å": 2.81, "mean_Å": 2.93}}, "charge_e": 0.47, "volume_Å³": 18.2, "moment_μB": 0.0}, "jump_Å": 2.86, "neighbours_left_behind": 7, "other_atoms_that_moved_over_1_Å": ["Ta 2.9", "Ta 2.0"], "band": [[0.0, 0.0], [0.1, 0.3], [0.1, 1.16], [0.1, 1.43], [0.1, 0.72], [0.1, 0.06], [0.5, -0.05], [1.4, -0.07], [2.0, 0.38], [2.7, 0.51], [2.9, 0.65]], "band's_warnings": ["neb_end_point"], "moved_with_spin": false, "rise_in_the_cell's_pressure_from_start_to_top_GPa": 2.19}, "notes_on_the_results": {"doubts": ["The motion across the top is chiefly that of other atoms, so the barrier of the hopping atom's own step may differ."]}}, {"cell": 1, "doubts": ["Some of these results are doubtful; see the notes after them."], "solution_energy_eV": {"r²SCAN": 1.86, "PBEsol": 1.57, "RPBE": 2.09}, "barrier_eV": {"r²SCAN": 1.26, "PBEsol": 1.31, "RPBE": 1.12}, "top_over_the_element_eV": {"r²SCAN": 3.12, "PBEsol": 2.88, "RPBE": 3.21}, "end_over_start_eV": {"r²SCAN": 0.6, "PBEsol": 0.58, "RPBE": 0.38}, "log10_of_the_hop's_rate_per_s": {"100 °C": {"r²SCAN": -4.1, "PBEsol": -4.8, "RPBE": -2.2, "spread": 2.6}, "400 °C": {"r²SCAN": 3.7, "PBEsol": 3.4, "RPBE": 4.8, "spread": 1.4}}, "host_settled_by_eV": {"r²SCAN": 0.53}, "in_r²SCAN": {"start's_distance_from_the_void_Å": 0.6, "at_the_start": {"neighbours": {"N": {"count": 3, "shortest_Å": 2.18, "mean_Å": 2.3}, "Si": {"count": 2, "shortest_Å": 2.81, "mean_Å": 2.87}, "Ta": {"count": 6, "shortest_Å": 2.85, "mean_Å": 3.12}}, "charge_e": 0.87, "volume_Å³": 16.0, "moment_μB": 0.0}, "host_atoms_displaced_over_1_Å_at_the_start": {"N": 2}, "rise_in_the_cell's_pressure_on_insertion_GPa": 1.77, "estimated_change_at_a_relaxed_volume_eV": {"solution_energy": -0.01, "barrier": -0.12}, "at_the_top": {"neighbours": {"N": {"count": 4, "shortest_Å": 2.15, "mean_Å": 2.22}, "Si": {"count": 1, "shortest_Å": 2.77, "mean_Å": 2.77}, "Ta": {"count": 4, "shortest_Å": 2.9, "mean_Å": 3.11}}, "charge_e": 1.37, "volume_Å³": 15.8, "moment_μB": 0.0}, "moving_most_across_the_top": "the guest", "at_the_end": {"neighbours": {"N": {"count": 3, "shortest_Å": 2.23, "mean_Å": 2.27}, "Si": {"count": 1, "shortest_Å": 2.67, "mean_Å": 2.67}, "Ta": {"count": 4, "shortest_Å": 2.74, "mean_Å": 3.11}}, "charge_e": 1.0, "volume_Å³": 17.2, "moment_μB": 0.0}, "jump_Å": 3.39, "neighbours_left_behind": 8, "other_atoms_that_moved_over_1_Å": ["N 1.7", "Ta 1.6", "N 1.0"], "band": [[0.0, 0.0], [0.1, 0.45], [0.4, 0.91], [0.5, 1.07], [0.5, 0.86], [0.6, 0.62], [1.4, 0.41], [2.1, 0.64], [2.8, 1.15], [3.2, 0.66], [3.4, 0.5]], "other_bands'_tops_eV": ["1.67", "1.67", "1.73", "2.55", "1.65 (unfinished)", "2.33 (unfinished)"], "moved_with_spin": false, "rise_in_the_cell's_pressure_from_start_to_top_GPa": 1.57}, "notes_on_the_results": {"doubts": ["The host settled by 0.5 eV around this guest, so its cell is no longer quite the one that other guests met."]}}, {"cell": 2, "doubts": ["Some of these results are doubtful; see the notes after them."], "solution_energy_eV": {"r²SCAN": 1.78, "PBEsol": 1.36, "RPBE": 2.03}, "barrier_eV": {"r²SCAN": 1.04, "PBEsol": 0.9, "RPBE": 0.96}, "top_over_the_element_eV": {"r²SCAN": 2.81, "PBEsol": 2.26, "RPBE": 2.99}, "end_over_start_eV": {"r²SCAN": 0.67, "PBEsol": 0.59, "RPBE": 0.57}, "log10_of_the_hop's_rate_per_s": {"100 °C": {"r²SCAN": -1.1, "PBEsol": 0.8, "RPBE": -0.1, "spread": 1.9}, "400 °C": {"r²SCAN": 5.4, "PBEsol": 6.4, "RPBE": 5.9, "spread": 1.0}}, "host_settled_by_eV": {"r²SCAN": 0.8}, "in_r²SCAN": {"start's_distance_from_the_void_Å": 0.3, "at_the_start": {"neighbours": {"N": {"count": 2, "shortest_Å": 2.15, "mean_Å": 2.28}, "Si": {"count": 1, "shortest_Å": 2.95, "mean_Å": 2.95}, "Ta": {"count": 5, "shortest_Å": 2.82, "mean_Å": 3.09}}, "charge_e": null, "moment_μB": 0.0, "atoms_near": "N 0.97 -0.43 1.87; N 2.21 0.81 -0.52; N -1.89 -1.46 1.09; Ta -2.06 1.27 -1.45; N -0.31 2.45 -1.40; Si 1.15 -2.30 -1.45; N -2.50 1.58 0.55; Ta 1.07 1.21 -2.58; N -0.57 -2.33 -1.93; Ta -0.49 -1.81 2.50; Ta 2.60 0.86 1.55; Si 2.77 -0.62 -1.40; N -0.79 0.41 -3.04; Ta -2.26 -2.35 -0.59; N -0.73 2.08 2.53; N -2.70 -0.75 -1.85; Si -1.41 -1.18 -3.00; N 0.71 -3.14 1.60"}, "host_atoms_displaced_over_1_Å_at_the_start": {"Si": 1, "Ta": 1}, "rise_in_the_cell's_pressure_on_insertion_GPa": 1.18, "estimated_change_at_a_relaxed_volume_eV": {"solution_energy": -0.04, "barrier": 0.0}, "at_the_top": {"neighbours": {"N": {"count": 2, "shortest_Å": 2.13, "mean_Å": 2.3}, "Si": {"count": 2, "shortest_Å": 2.53, "mean_Å": 2.65}, "Ta": {"count": 6, "shortest_Å": 2.85, "mean_Å": 3.12}}, "charge_e": null, "moment_μB": 0.0, "atoms_near": "N 0.31 0.66 2.00; N 1.73 1.70 -0.46; Si 0.53 -0.59 -2.40; N -1.12 -1.34 -2.12; Si 2.44 0.30 -1.27; Ta -2.53 -1.25 -0.41; N -2.52 -0.33 1.31; Ta -1.02 -0.82 2.58; Ta 0.40 2.02 -2.34; Ta 2.00 1.90 1.65; Ta 1.75 -2.74 0.55; N 0.43 -2.33 2.39; Ta 1.86 -0.70 2.73; N -1.46 1.42 -2.95"}, "moving_most_across_the_top": "the guest", "at_the_end": {"neighbours": {"N": {"count": 1, "shortest_Å": 2.25, "mean_Å": 2.25}, "Si": {"count": 2, "shortest_Å": 2.52, "mean_Å": 2.63}, "Ta": {"count": 6, "shortest_Å": 2.76, "mean_Å": 3.08}}, "charge_e": null, "moment_μB": 0.0}, "jump_Å": 2.32, "neighbours_left_behind": 3, "other_atoms_that_moved_over_1_Å": ["Si 1.3"], "band": [[0.0, 0.0], [0.0, 0.22], [0.0, 0.22], [0.0, 0.01], [0.0, 0.21], [0.0, 0.18], [0.1, 0.18], [0.2, 0.68], [1.2, 0.95], [2.0, 0.77], [2.3, 0.62]], "other_bands'_tops_eV": ["2.62", "1.31 (to no well)", "1.29 (unfinished)", "3.14 (unfinished)", "3.36 (unfinished)"], "moved_with_spin": false, "rise_in_the_cell's_pressure_from_start_to_top_GPa": 0.08}, "notes_on_the_results": {"doubts": ["The host settled by 0.8 eV around this guest, so its cell is no longer quite the one that other guests met."]}}, {"cell": 2, "solution_energy_eV": {"r²SCAN": 2.52, "PBEsol": 2.23, "RPBE": 2.82}, "barrier_eV": {"r²SCAN": 2.33, "PBEsol": 2.09, "RPBE": 1.96}, "top_over_the_element_eV": {"r²SCAN": 4.85, "PBEsol": 4.32, "RPBE": 4.78}, "end_over_start_eV": {"r²SCAN": 1.35, "PBEsol": 1.34, "RPBE": 1.05}, "log10_of_the_hop's_rate_per_s": {"100 °C": {"r²SCAN": -18.6, "PBEsol": -15.3, "RPBE": -13.5, "spread": 5.1}, "400 °C": {"r²SCAN": -4.3, "PBEsol": -2.5, "RPBE": -1.5, "spread": 2.8}}, "host_settled_in_another_run_by_eV": {"r²SCAN": 1.14}, "in_r²SCAN": {"start's_distance_from_the_void_Å": 0.4, "at_the_start": {"neighbours": {"N": {"count": 6, "shortest_Å": 2.38, "mean_Å": 2.41}, "Si": {"count": 1, "shortest_Å": 2.93, "mean_Å": 2.93}, "Ta": {"count": 7, "shortest_Å": 2.95, "mean_Å": 3.15}}, "charge_e": 1.15, "volume_Å³": 14.0, "moment_μB": 0.0, "atoms_near": "N -1.07 -1.93 -0.87; N 0.56 0.33 2.29; N 1.38 -1.80 0.73; N 1.03 -0.77 -2.01; N -0.90 2.09 -0.84; N 1.66 1.86 0.51; Si -0.52 -1.35 -2.54; Ta -2.78 -0.89 -0.43; Ta 2.50 0.34 1.58; Ta -1.46 0.05 2.62; N -1.81 -0.11 -2.46; N -1.50 -1.89 1.88; Si -2.20 2.21 0.33; Ta -0.32 -3.05 0.67; Si -1.39 1.54 -2.42; N -1.53 2.08 1.92; Ta 1.14 2.71 -1.31; Ta 2.39 -2.03 -1.02; Ta 0.46 2.66 2.20"}, "host_atoms_displaced_over_1_Å_at_the_start": {"N": 2}, "rise_in_the_cell's_pressure_on_insertion_GPa": 1.68, "estimated_change_at_a_relaxed_volume_eV": {"solution_energy": -0.04, "barrier": -0.03}, "at_the_top": {"neighbours": {"N": {"count": 3, "shortest_Å": 2.18, "mean_Å": 2.28}, "Si": {"count": 3, "shortest_Å": 2.62, "mean_Å": 2.78}, "Ta": {"count": 3, "shortest_Å": 2.76, "mean_Å": 2.99}}, "charge_e": 0.95, "volume_Å³": 16.2, "moment_μB": 0.0, "atoms_near": "N 0.40 -1.98 -0.81; N 0.37 2.13 -0.66; N -0.34 -0.07 -2.38; N -2.20 1.34 0.24; Si -0.91 2.38 0.58; Ta -1.41 -2.36 0.25; Ta -0.04 0.02 2.80; Si -0.02 1.59 -2.30; N -0.16 -2.01 2.05; Si 0.93 -1.33 -2.43; N -0.11 2.16 2.13; N 2.02 0.38 2.52; N 2.54 -0.84 -2.03; N 2.80 -1.64 0.91; Ta 1.37 -3.04 0.66; N -2.96 -1.34 1.00; N -2.96 -0.49 -1.64; N -2.03 0.07 2.77"}, "moving_most_across_the_top": "the guest", "at_the_end": {"neighbours": {"N": {"count": 5, "shortest_Å": 2.11, "mean_Å": 2.21}, "Si": {"count": 1, "shortest_Å": 2.89, "mean_Å": 2.89}, "Ta": {"count": 4, "shortest_Å": 2.91, "mean_Å": 3.19}}, "charge_e": 1.59, "volume_Å³": 13.0, "moment_μB": 0.0}, "jump_Å": 2.66, "neighbours_left_behind": 11, "other_atoms_that_moved_over_1_Å": ["Ta 2.7"], "band": [[0.0, 0.0], [0.1, 0.15], [0.2, 0.1], [0.3, 0.94], [0.5, 1.49], [0.9, 2.16], [1.4, 2.46], [1.8, 2.43], [2.0, 2.17], [2.3, 1.72], [2.7, 1.48]], "other_bands'_tops_eV": ["3.61 (unfinished)", "3.69 (unfinished)", "4.54 (unfinished)", "5.53 (unfinished)"], "moved_with_spin": false, "rise_in_the_cell's_pressure_from_start_to_top_GPa": 0.38}}, {"cell": 3, "solution_energy_eV": {"r²SCAN": 0.65, "PBEsol": 0.33, "RPBE": 0.89}, "barrier_eV": {"r²SCAN": 3.95, "PBEsol": 4.07, "RPBE": 3.22}, "top_over_the_element_eV": {"r²SCAN": 4.61, "PBEsol": 4.4, "RPBE": 4.11}, "end_over_start_eV": {"r²SCAN": 3.27, "PBEsol": 3.2, "RPBE": 2.65}, "log10_of_the_hop's_rate_per_s": {"100 °C": {"r²SCAN": -40.5, "PBEsol": -42.1, "RPBE": -30.6, "spread": 11.5}, "400 °C": {"r²SCAN": -16.5, "PBEsol": -17.3, "RPBE": -11.0, "spread": 6.3}}, "host_settled_in_another_run_by_eV": {"r²SCAN": 0.31}, "in_r²SCAN": {"start's_distance_from_the_void_Å": 0.5, "at_the_start": {"neighbours": {"N": {"count": 2, "shortest_Å": 2.13, "mean_Å": 2.22}, "Si": {"count": 1, "shortest_Å": 2.56, "mean_Å": 2.56}, "Ta": {"count": 4, "shortest_Å": 2.8, "mean_Å": 3.03}}, "charge_e": 0.65, "volume_Å³": 17.2, "moment_μB": 0.0, "atoms_near": "N 0.66 1.75 1.02; N -0.46 1.05 -2.00; Si -1.68 -0.83 1.75; Ta 0.62 -0.60 -2.66; N -0.29 -0.48 2.82; Ta 2.60 -1.31 -0.39; N 1.20 -2.66 0.72; Si -0.29 -3.03 -0.25; N -0.87 -2.30 -1.85; Ta 1.71 0.67 2.53; N 2.41 -0.24 -2.11; Si -3.16 0.54 -0.28; Ta -1.68 2.47 -1.30"}, "host_atoms_displaced_over_1_Å_at_the_start": {"N": 1, "Ta": 1}, "rise_in_the_cell's_pressure_on_insertion_GPa": 1.25, "estimated_change_at_a_relaxed_volume_eV": {"solution_energy": 0.01, "barrier": -0.52}, "at_the_top": {"neighbours": {"N": {"count": 1, "shortest_Å": 2.28, "mean_Å": 2.28}, "Si": {"count": 2, "shortest_Å": 2.37, "mean_Å": 2.43}, "Ta": {"count": 5, "shortest_Å": 2.6, "mean_Å": 2.91}}, "charge_e": 0.1, "volume_Å³": 19.5, "moment_μB": 0.0, "atoms_near": "N -1.32 -1.50 1.10; Si 1.09 0.34 2.08; Si -0.95 2.17 -0.75; Ta -0.45 0.02 -2.56; Ta 0.67 -2.29 1.32; Ta -0.95 2.09 1.77; N 1.78 -1.00 -2.13; Si 2.37 -1.79 -0.55; Ta -1.24 -0.61 2.84; Ta -2.99 0.66 -0.78; N -2.33 -0.56 -2.46"}, "moving_most_across_the_top": "the guest", "at_the_end": {"neighbours": {"Si": {"count": 2, "shortest_Å": 2.73, "mean_Å": 2.75}, "Ta": {"count": 7, "shortest_Å": 2.68, "mean_Å": 2.94}}, "charge_e": -0.25, "volume_Å³": 21.3, "moment_μB": 0.0}, "jump_Å": 4.2, "neighbours_left_behind": 6, "other_atoms_that_moved_over_1_Å": ["N 2.4", "N 1.4"], "band": [[0.0, 0.0], [0.1, 0.31], [0.1, 0.64], [0.3, 1.14], [0.5, 1.76], [1.1, 2.8], [2.0, 3.81], [2.9, 4.06], [3.5, 3.96], [3.9, 3.63], [4.2, 3.36]], "other_bands'_tops_eV": ["4.12"], "proposed_paths_that_gave_no_band": 2, "moved_with_spin": false, "rise_in_the_cell's_pressure_from_start_to_top_GPa": 4.31}}, {"cell": 3, "barrier_eV": {"r²SCAN": 1.52, "PBEsol": 1.19, "RPBE": 1.12}, "end_over_start_eV": {"r²SCAN": 0.04, "PBEsol": -0.02, "RPBE": -0.27}, "log10_of_the_hop's_rate_per_s": {"100 °C": {"r²SCAN": -7.6, "PBEsol": -3.2, "RPBE": -2.3, "spread": 5.3}, "400 °C": {"r²SCAN": 1.8, "PBEsol": 4.2, "RPBE": 4.7, "spread": 2.9}}, "host_settled_in_another_run_by_eV": {"r²SCAN": 0.33}, "in_r²SCAN": {"start's_distance_from_the_void_Å": 1.2, "at_the_start": {"neighbours": {"N": {"count": 1, "shortest_Å": 2.19, "mean_Å": 2.19}, "Si": {"count": 1, "shortest_Å": 2.81, "mean_Å": 2.81}, "Ta": {"count": 4, "shortest_Å": 2.72, "mean_Å": 2.97}}, "charge_e": 0.44, "volume_Å³": 20.0, "moment_μB": 0.0, "atoms_near": "N 0.08 -1.22 1.81; N 1.86 1.80 0.47; Ta -0.83 1.42 -2.17; Si 0.35 2.78 0.03; Ta 1.15 -2.52 0.59; N -1.36 -0.62 -2.42; N 2.61 -0.84 1.21; Si -1.26 -0.63 2.67; N -2.47 0.29 1.76; Ta 0.38 -1.63 -2.62; Ta -2.42 2.10 0.24; Si 2.63 0.85 1.65; N 1.91 -2.33 -1.22; N -3.03 1.12 -1.46"}, "host_atoms_displaced_over_1_Å_at_the_start": {"N": 4}, "rise_in_the_cell's_pressure_on_insertion_GPa": 1.58, "estimated_change_at_a_relaxed_volume_eV": {"solution_energy": -0.04, "barrier": -0.03}, "at_the_top": {"neighbours": {"N": {"count": 2, "shortest_Å": 2.41, "mean_Å": 2.44}, "Si": {"count": 4, "shortest_Å": 2.68, "mean_Å": 2.81}, "Ta": {"count": 3, "shortest_Å": 2.83, "mean_Å": 3.12}}, "charge_e": 0.49, "volume_Å³": 19.8, "moment_μB": 0.0, "atoms_near": "N 2.09 -1.17 -0.17; N 0.60 -1.41 1.95; N -0.26 1.41 2.26; Si -1.57 1.99 0.87; Si 1.24 -2.20 -1.22; Si 0.85 0.16 2.67; Ta -2.40 0.64 -1.36; Si -0.36 0.02 -2.93; Ta 1.33 2.54 0.74; N -0.17 -3.00 -0.59; N 0.60 -1.48 -2.66; N 2.48 1.83 -0.78; N 0.74 1.40 -3.05; N 2.56 0.23 2.35; Ta 3.55 0.25 -0.19; Ta -1.50 -2.43 -2.18; Ta -0.81 -3.25 1.32"}, "moving_most_across_the_top": "the guest", "at_the_end": {"neighbours": {"N": {"count": 2, "shortest_Å": 2.13, "mean_Å": 2.33}, "Si": {"count": 2, "shortest_Å": 2.54, "mean_Å": 2.66}, "Ta": {"count": 5, "shortest_Å": 2.91, "mean_Å": 3.11}}, "charge_e": 0.55, "volume_Å³": 19.3, "moment_μB": 0.0}, "jump_Å": 3.22, "neighbours_left_behind": 4, "other_atoms_that_moved_over_1_Å": ["Ta 2.1", "Si 1.9", "N 1.2", "N 1.1"], "band": [[0.0, 0.0], [0.2, 0.44], [0.3, 0.47], [0.5, 0.61], [0.6, 0.6], [0.5, 0.32], [0.9, 0.58], [2.1, 1.52], [2.9, 1.16], [3.2, -0.04]], "other_bands'_tops_eV": ["1.72", "1.83", "2.26", "2.27"], "moved_with_spin": false, "rise_in_the_cell's_pressure_from_start_to_top_GPa": 0.36}}], "run_times": ["a search for paths on the learned potential PET-MAD-S 1.6 (113 atoms): 5,144 s on 16 vCPUs (AMD EPYC).", "r²SCAN relaxations and elastic bands in our DFT code, for a guest in a void, 11 runs (113 atoms): 932 to 4,682 s each on 16 vCPUs (AMD EPYC 9755, Intel Xeon, Intel Xeon 6975P-C, Intel Xeon Platinum 8259CL, Intel Xeon Platinum 8488C).", "searches for saddles and their ends with a learned potential, and not DFT, 8 runs (113 atoms): 18 to 178 s each on one shared H100.", "searches for lower electronic states, and single points in r²SCAN, PBEsol and RPBE, in our DFT code, 4 runs (112 to 113 atoms): 2,640 to 7,944 s each on 16 vCPUs (AMD EPYC 9755, Intel Xeon).", "a search for paths on the learned potential PET-MAD-S 1.6, 2 runs (113 atoms): 2,387 to 2,429 s each on 4 vCPUs (AMD EPYC).", "r²SCAN relaxations and elastic bands in our DFT code, for a guest in a void, 3 runs (113 atoms): 35 to 142 s each on one H100.", "searches for lower electronic states, and single points in r²SCAN, PBEsol and RPBE, in our DFT code, 6 runs (112 to 113 atoms): 36 to 128 s each on one H100.", "r²SCAN relaxation of an element's crystal in our DFT code (1 atoms): 19 s on 8 vCPUs (AMD EPYC).", "PBEsol relaxation of an element's crystal in our DFT code (1 atoms): 16 s on 8 vCPUs (AMD EPYC).", "RPBE relaxation of an element's crystal in our DFT code (1 atoms): 20 s on 8 vCPUs (AMD EPYC).", "searches for lower electronic states, and single points in r²SCAN, PBEsol and RPBE, in our DFT code, 2 runs (112 atoms): 42 to 57 s each on one H200."]}